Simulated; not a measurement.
{"formula": "Sc8Ge3PTe4", "space_group": "R-3m", "property": "optical response and colour of a metal", "method": {"name": "r²SCAN", "program": "dft", "known_error": "In our tests on 21 metals, its reflectance near 633 nm missed the measured one by 4 percentage points in the median, but by 19 to 28 in copper, TiN and AuAl₂, and in an earlier test by 38 in VN."}, "notes": ["The spectrum is that of independent particles, without local fields or spin–orbit coupling. The free electrons' damping isn't calculated, but taken as 0.1 eV. The transitions between bands are smeared by 0.1 eV, and their lifetimes, which would smooth peaks and dips, are left out.", "A reflectance is a flat surface's at normal incidence, and the colour is that of its mirror reflection in daylight. They and ε are means over polarisations. The film is free-standing and has that mean ε, and the sunlight is AM1.5G. The sphere is far smaller than the wavelength, and a value for a range is a mean over photon energy.", "The lowest plasmon is taken as the first energy at which ε₁ rises through zero with an ε₂ under 2, or under 5 if that zero is sharp. The strongest peak of energy loss can lie far higher."], "values": {"unscreened_plasma_energy_of_free_electrons_eV": 2.69, "least_unscreened_plasma_energy_over_polarisations_eV": 2.39, "polarisation_of_plasmon_and_onset": "across c", "lowest_plasmon_eV": 0.63, "interband_onset_eV": null, "width_of_clear_window_above_plasmon_eV": 0.0, "reflectance_percent": {"450 nm": 39, "550 nm": 38, "633 nm": 44, "650 nm": 45}, "permittivity_at_633_nm": {"ε1": 4.9, "ε2": 15}, "interband_ε2": {"0.5 eV": 0.96, "0.75 eV": 2.9, "1 eV": 8.7, "1.25 eV": 13, "1.5 eV": 16, "2 eV": 14, "3 eV": 12, "5 eV": 8.4}, "colour_CIELAB": {"L*": 69, "a*": 5, "b*": 0, "C*": 5}, "sunlight_absorbed_by_an_opaque_piece_percent": 58, "daylight_through_a_10_nm_film_percent": 36, "width_of_hyperbolic_range_eV": 0.0, "absorption_of_a_small_sphere_in_water_um2_per_um3": {"400 to 700 nm": 14, "700 to 1350 nm": 4.3}, "mean_interband_ε2_from_800_to_2500_nm": 8.6}, "structure": {"cell": {"a": 7.983, "c": 20.007}, "sites": [["Sc", "6c", 0, 0, 0.2394], ["Sc", "18h", 0.166, 0.834, 0.5713], ["Ge", "9d", 0.5, 0, 0.5], ["P", "3b", 0, 0, 0.5], ["Te", "3a", 0, 0, 0], ["Te", "9e", 0.5, 0, 0]], "relaxed_in": "r²SCAN", "starting_structure": "a calculated one from the Alexandria database"}, "ground_state": {"method": "r²SCAN", "program": "dft", "energy_above_hull_meV_per_atom": 19, "magnetic_order": "none"}, "notes_on_the_results": {"notes": ["The free electrons' plasma energy is 2.69 eV (2.8 across c and 2.4 along c). The plasmon is given for light polarised across c, where the crystal conducts best. With the transitions between bands, the lowest plasmon lies at 0.63 eV, where that polarisation's ε₁ rises through zero and ε₂, with the free electrons' part, is 4.5. With such a loss a zero counts only if its width is under a fifth of its energy, and this one's width is 0.10 eV, which depends on the assumed damping. By axis, the lowest plasmons are: 0.63 eV across c and 0.56 eV along c.", "Up to 8 eV, the mean ε₂ of the transitions between bands has a local peak of 17 at 1.7 eV. For light polarised across c, the ε₂ of the transitions between bands is already over 1 at 0.3 eV, the lowest energy that is looked at, so no onset is given. It is over 1 at the plasmon, so no clear window, in which it would stay under 1, opens there.", "At 633 nm, depending on the polarisation, it reflects 46% across c and 42% along c, a contrast of 4 points.", "Between 0.5 and 5 eV, a small sphere of it in water absorbs with its most prominent peak at 0.59 eV, where its cross-section for each volume is 10 μm² per μm³ and ε is −3.4 + 4.9i for the polarisation that absorbs most. By 5 eV that cross-section has risen further, to 57. The sphere's plasmon needs ε₁ near −3.5 and a small ε₂.", "From 4.60 eV to 6.09 eV, ε₁ is negative for one polarisation and positive for another, and that is the widest of several such stretches. But to count as hyperbolic it has to be larger in size than ε₂ in both, and no such range is 0.05 eV wide. Within that stretch it comes nearest at 5.69 eV, where ε is −0.97 + 6.4i across c and 1.0 + 6.8i along c."]}, "run_times": {"this_property": ["r²SCAN single point with independent-particle optics (16 atoms, 6×6×6 k-mesh, 245 bands, k·p interpolation between the k-points): 4.1 min on 4 vCPUs (AMD EPYC)."]}}